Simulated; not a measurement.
{"formula": "YCo6Ga6", "space_group": "Immm", "property": "altermagnetism and spin splitting", "method": {"name": "r²SCAN", "program": "dft", "known_error": "Its classing of a given order agreed with a second analysis for all 137 antiferromagnets in our tests, so it is as sure as the calculated order and structure."}, "notes": ["The remaining notes are on the crystal's structure and ground state.", "r²SCAN can give a metal moments that are too large, or that the real one lacks, and can choose the wrong order."], "caution": "The crystal's structure or ground state is in some doubt; see the notes after the results.", "values": {"is_altermagnet": false, "largest_spin_moment_within_a_sphere_μB": 1.75, "best_other_order_less_best_altermagnet_meV_per_magnetic_atom": -89}, "structure": {"cell": {"a": 4.959, "b": 8.444, "c": 8.539}, "sites": [["Y", "2a", 0, 0, 0], ["Co", "4h", 0, 0.261, 0.5], ["Co", "8k", 0.25, 0.25, 0.25], ["Ga", "4g", 0, 0.3442, 0], ["Ga", "4i", 0, 0, 0.3476], ["Ga", "4j", 0.5, 0, 0.1938]], "relaxed_in": "r²SCAN", "starting_structure": "a calculated one from the Materials Project"}, "ground_state": {"method": "r²SCAN", "program": "dft", "energy_above_hull_meV_per_atom": 0, "magnetic_order": "antiferromagnetic", "kind_of_order_is_decided_in_this_method": false}, "notes_on_the_results": {"notes": ["In the calculated order, spins are parallel out to 2.48 Å, and opposed in all of the Co1–Co1 pairs at 4.04 Å and in all of the Co2–Co2 pairs at 4.22 Å. An element's sites are numbered as they come in the structure. The real crystal's pattern can be another.", "It isn't an altermagnet, since a translation takes one spin's atoms to the other's, which makes the two spins' bands the same at every k-point. Of the orders that were searched, the best altermagnet lies 89 meV per Co higher. That compares the best order of each sort on the structure and k-points of the search's rougher runs, and so leaves out what each gains by relaxing.", "The remaining notes are on the crystal's structure and ground state.", "The magnetic order is undecided, since the lowest states are too close to rank with confidence."]}}